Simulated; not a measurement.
{"formula": "Be2SeS", "space_group": "I-42d", "property": "surface energy and band edges", "of": {"face": "(1 1 2)", "terminations": ["half a plane of Be, with Be at 0.10 Å and SeS at 0.78 Å beneath it as cut", "half a plane of Be, with SeS at 2.12 Å beneath it as cut"]}, "method": {"name": "r²SCAN on a slab", "program": "dft"}, "notes": ["The cut leaves half of one plane on each side, and a face that ends in a whole plane can have very different values.", "The cut breaks 9.2 Be–Se (2.22 Å) and 4.6 Be–S (2.12 Å) bonds per nm², for the two new faces together.", "The slab's two sides differ, so its energy and stress are their means, and any pair of numbers is in the order of the terminations.", "The slab is bare and stoichiometric. A learned potential (PET-OMat) chose its cut.", "The remaining notes are on the crystal's structure and ground state.", "The gap in r²SCAN is typically 20 to 30% too narrow, by our tests."], "caution": "Some of these results are doubtful; see the notes after them.", "structure": {"cell": {"a": 5.015, "c": 10.022}, "sites": [["Be", "8d", 0.268, 0.25, 0.125], ["Se", "4a", 0, 0, 0], ["S", "4b", 0, 0, 0.5]], "relaxed_in": "r²SCAN", "starting_structure": "a calculated one from the Alexandria database", "slab": {"atoms": 96, "thickness_A": 17.4, "surface_cell": {"a": 6.14, "b": 14.18, "gamma": 90.0}}}, "values": {"mean_surface_energy_J_per_m2": null, "ionisation_energy_eV": null, "electron_affinity_eV": null}, "ground_state": {"method": "r²SCAN", "program": "dft", "energy_above_hull_meV_per_atom": 10, "magnetic_order": "none"}, "notes_on_the_results": {"notes": ["As cut, the slab has an electric field inside, from a polar cut or from charge that passes between its sides, and it wasn't relaxed. Another termination of this face needn't have one. Such a field tilts a slab's levels, and makes its energy depend on its thickness. So its figures are unreliable, and none is given as a value."], "on_the_method": {"known_error": "None applies, since it gives no value."}}, "run_times": {"this_property": ["The learned potential PET-OMat, first guess at the structure, which DFT may not use (8 atoms): 7 s on 4 vCPUs (AMD EPYC).", "The learned potential PET-OMat, screening and relaxations of candidate slabs, 4 runs (at most 128 atoms): from 29 s (1 face) to 4.7 min (13 faces) on 16 vCPUs (AMD EPYC), summing to 7.2 min.", "r²SCAN relaxation in a fixed cell, 8 runs (cell with vacuum): from 13 s (24 atoms, 9 k-points, 4 steps) to 61 s (72 atoms, 8 k-points, 4 steps) on 16 vCPUs (AMD EPYC), summing to 4.8 min.", "r²SCAN single point, 7 runs: from 9 s (8 atoms, 112 k-points) to 32 s (48 atoms, 3 k-points, cell with vacuum) on 4 vCPUs (AMD EPYC), summing to 2.2 min.", "r²SCAN single point, 16 runs: from 16 s (64 atoms, 4 k-points, cell with vacuum) to 4.0 min (96 atoms, 36 k-points, cell with vacuum) on 16 vCPUs (AMD EPYC), summing to 16 min.", "r²SCAN single point with band energies, 4 runs (cell with vacuum): from 47 s (40 atoms, 16 k-points, bands at 20 k-points) to 2.2 min (96 atoms, 6 k-points, bands at 14 k-points) on 16 vCPUs (AMD EPYC), summing to 5.9 min.", "r²SCAN single point with band energies (8 atoms, 75 k-points, bands at 1 k-point): 7 s on 4 vCPUs (AMD EPYC).", "HSE06 single point with band energies (8 atoms, 75 k-points, bands at 1 k-point): 14 s on 16 vCPUs (AMD EPYC).", "HSE06 single point, 4 runs (cell with vacuum): from 60 s (24 atoms, 4 k-points) to 11 min (64 atoms, 4 k-points) on 16 vCPUs (AMD EPYC), summing to 30 min.", "Together these used 17 vCPU-hours.", "These runs were for 5 cuts of its faces together."]}}